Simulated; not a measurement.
{"formula": "Ti6WAl5", "space_group": "Cmmm", "property": "relaxed structure and formation energy", "method": {"name": "r²SCAN", "program": "dft", "known_error": "On alloys and other crystals with few anions or none in our tests, it missed measured formation enthalpies by 0.05 eV per atom and volumes by 1.5% on average. Its competing phases and elements may have used any of our builds. Put on one zero, their energies agreed within 0.13 meV per atom in nine of ten, but about one magnetic run in fifty ended in another state."}, "notes": ["A learned potential took the relaxation's first steps, and DFT finished it. No distortion of lower symmetry was looked for, except any that an order of spins or orbitals brings, so the crystal may be unstable against one.", "The values with spin–orbit coupling rest on a further run, with no atom moved. All the others leave it out.", "The hull is built from a list of measured and predicted phases of these elements, in the same method. Most of those were relaxed by a learned potential and then loosely by DFT, which in a few left the potential's cell as it was.", "In our tests the cohesive energies of 22 transition metals missed by 0.4 eV per atom on average, and a compound carries its elements' errors in proportion.", "The states at the Fermi level are averaged over about 0.1 eV.", "A label such as Ti1 counts that element's sites, in the structure's order.", "The formation energy is relative to ω-Ti (lower in r²SCAN than its usual form), bcc W and fcc Al.", "Our list of phases has no other structure of this formula, so none was compared."], "structure": {"cell": {"a": 4.128, "b": 12.549, "c": 7.441}, "sites": [["Ti", "4k", 0, 0, 0.24], ["Ti", "8n", 0, 0.3333, 0.245], ["W", "2b", 0.5, 0, 0], ["Al", "2c", 0.5, 0, 0.5], ["Al", "4i", 0, 0.1633, 0], ["Al", "4j", 0, 0.1671, 0.5]], "relaxed_in": "r²SCAN", "before_relaxation": {"source": "a calculated one from the Alexandria database", "space_group": "Cmmm", "cell": {"a": 4.062, "b": 12.463, "c": 7.677}, "sites": [["Ti", "4k", 0, 0, 0.2372], ["Ti", "8n", 0, 0.3335, 0.246], ["W", "2b", 0.5, 0, 0], ["Al", "2c", 0.5, 0, 0.5], ["Al", "4i", 0, 0.1655, 0], ["Al", "4j", 0, 0.1666, 0.5]]}}, "values": {"formation_energy_eV_per_atom": -0.354, "energy_above_hull_meV_per_atom": 40, "cohesive_energy_eV_per_atom": 4.86, "band_gap_eV": 0.0, "states_at_fermi_level_per_eV_per_atom": 0.86, "unenhanced_sommerfeld_coefficient_mJ_per_K2_per_mol_of_atoms": 2.02, "density_g_per_cm3": 5.22, "volume_Å3_per_atom": 16.06, "magnetic_order": "none", "formation_energy_with_spin_orbit_eV_per_atom": -0.351, "band_gap_with_spin_orbit_eV": 0.0, "states_at_fermi_level_with_spin_orbit_per_eV_per_atom": 0.86, "dimensions_of_bonding": 3, "is_polar": false, "nearest_neighbours_Å": {"Ti–Al": 2.72, "Ti–W": 2.73}, "neighbours": {"Ti1": "6 Al (2 at 2.72, 2 at 2.83 and 2 at 2.85 Å), 2 W at 2.73 Å and 4 Ti at 2.94 Å [cuboctahedron]", "Ti2": "7 Al at 2.75 to 2.82 Å, 1 W at 2.77 Å and 4 Ti at 2.94 Å [cuboctahedron]", "W": "8 Ti (4 at 2.73 and 4 at 2.77 Å) and 4 Al at 2.91 Å [cuboctahedron]", "Al1": "8 Ti (4 at 2.82 and 4 at 2.83 Å) and 4 Al at 2.94 Å [cuboctahedron]", "Al2": "8 Ti (2 at 2.72, 4 at 2.75 and 2 at 2.81 Å), 2 W at 2.91 Å and 2 Al at 3.00 Å [cuboctahedron]", "Al3": "8 Ti (4 at 2.80, 2 at 2.82 and 2 at 2.85 Å) and 4 Al (2 at 2.93 and 2 at 2.94 Å) [cuboctahedron]"}, "lowest_mixture_of_other_formulas": [{"formula": "TiAl", "space_group": "P4/mmm", "share_of_atoms": 0.667, "formation_energy_eV_per_atom": -0.444, "structure_is_from": "the Materials Project"}, {"formula": "Ti2WAl", "space_group": "P4/mmm", "share_of_atoms": 0.333, "formation_energy_eV_per_atom": -0.294, "structure_is_from": "OQMD"}], "energy_above_that_mixture_meV_per_atom": 40}, "notes_on_the_results": {"notes": ["No lower state came from starting with parallel or opposed spins."]}, "run_times": {"relaxation_and_ground_state": ["The learned potential PET-MAD, first guess at the structure, which DFT may not use (12 atoms): 12 s on 4 vCPUs (AMD EPYC).", "r²SCAN single point, 12 runs (12 atoms): from 9 s (162 k-points, light settings) to 36 s (162 k-points, spin-polarised, light settings) on 4 vCPUs (AMD EPYC), summing to 4.3 min.", "r²SCAN single point, 6 runs: from 9 s (12 atoms, 480 k-points) to 15 s (24 atoms, 81 k-points, spin-polarised, light settings) on 16 vCPUs (AMD EPYC), summing to 69 s.", "r²SCAN relaxation (12 atoms, 216 k-points, 11 steps): 22 s on 16 vCPUs (AMD EPYC).", "r²SCAN single point with band energies (12 atoms, 240 k-points, bands at 208 k-points): 13 s on 16 vCPUs (AMD EPYC).", "r²SCAN single point with density of states (12 atoms, 96 k-points, 768-point k-mesh for the density of states): 10 s on 16 vCPUs (AMD EPYC).", "r²SCAN+SOC single point with density of states (12 atoms, 96 k-points, 768-point k-mesh for the density of states): 22 s on 16 vCPUs (AMD EPYC).", "Together these used 54 vCPU-minutes."]}}